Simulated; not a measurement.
{"formula": "VCo6Si", "space_group": "P4/mmm", "property": "magnetic moments under pressure", "method": {"name": "r²SCAN, from cells of slightly less and more volume with the shape and atoms relaxed, at 0 K", "program": "dft", "known_error": "In our tests of r²SCAN on three strongly magnetic metals, the net moment's fall with pressure was within 12% of the measured one in two of them, but three times too small in YFe₂, and in 29 crystals whose d ln m/d ln V was 1 or more, another meta-GGA found no magnetic order in half, and typically differed by a factor of two in the rest."}, "notes": ["The remaining notes are on the crystal's structure and ground state.", "r²SCAN puts the magnetic metals Cr, Fe and Co too low in energy beside many of their compounds, so one that has been made can seem unstable, most of all where that element is among its competing phases.", "r²SCAN can give a metal moments that are too large, or that the real one lacks, and can choose the wrong order."], "caution": "Some of these results are doubtful; see the notes after them.", "values": {"log_moment_slope_with_log_volume": 3.05, "hydrostatic_bulk_modulus_GPa": 131}, "structure": {"cell": {"a": 4.942, "c": 3.557}, "sites": [["V", "1a", 0, 0, 0], ["Co", "2f", 0, 0.5, 0], ["Co", "4k", 0.2517, 0.2517, 0.5], ["Si", "1c", 0.5, 0.5, 0]], "relaxed_in": "r²SCAN", "starting_structure": "a calculated one from the Alexandria database"}, "ground_state": {"method": "r²SCAN", "program": "dft", "energy_above_hull_meV_per_atom": 148, "magnetic_order": "ferrimagnetic"}, "notes_on_the_results": {"notes": ["With 0.5% less and more volume (steps of 0.005 in ln V), and the shape and atoms relaxed, in the same magnetic order, the pressure changes by +0.636 and −0.675 GPa, which is a bulk modulus of 131 GPa. Each 1% of volume changes a by 0.34% and c by 0.32%.", "The integral of the spin density's size, which is 1.36 μB per atom, changes by −1.63% when squeezed and by +1.43% when stretched, so d ln m/d ln V is 3.05. The net moment changes by −0.1279 and +0.1081 μB per formula unit.", "The usual steps of 2%, with a looser tolerance on the forces, were set aside, since their pressures changed unevenly. That may be the crystal's own response, in which case these results hold only for small changes of volume, or it may be numerical, as where a run ends in a higher electronic state.", "In this method a strain lowers the structure's energy, so it is mechanically unstable, and these results are for it with its symmetry kept.", "The three cells that give the values were all relaxed in the DFT code. The run times, inputs and messages also cover those of the larger steps."]}, "run_times": {"this_property": ["r²SCAN relaxation in a fixed cell, 5 runs (8 atoms, 980 k-points, spin-polarised): from 9 s to 17 s (both of those: 3 steps) on 16 vCPUs, summing to 68 s.", "r²SCAN relaxation in a fixed cell, 5 runs (8 atoms, 980 k-points, spin-polarised, 3 steps): 45 to 76 s each on 4 vCPUs (Intel Xeon), summing to 4.9 min.", "Together these used 38 vCPU-minutes."]}}